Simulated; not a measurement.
{"formula": "Ba2MgUO6", "space_group": "Fm-3m", "property": "phonon spectrum", "method": {"name": "harmonic phonons by finite displacements in r²SCAN", "program": "Our DFT code for the forces and phonopy 4.13 for the interpolation, with our own scripts for the force constants and sums", "known_error": "In our tests of r²SCAN, 11 of 136 crystals with a measured structure had an imaginary mode, and in 7 crystals whose lowest mode was at 20i to 73i cm⁻¹, VASP's lay within 9 cm⁻¹ of it."}, "notes": ["The force constants are from frozen waves at 6 distinct wavevectors, on a superlattice that is at least 16 Å across.", "The LO–TO splitting is from Born charges and ε∞ found by perturbation theory in our DFT code with r²SCAN.", "The zone's boundary is listed only where a wave doubles the cell.", "The dispersion's lines are in the reciprocal axes of the conventional cell, and run from Γ up to the wave that doubles the primitive cell. A point with * is interpolated, which is least sure for the lowest branches, and can make a real mode imaginary. At ζ = 0 the longitudinal modes have their shift for that direction.", "A negative frequency is an imaginary one.", "The vibrations are calculated without spin–orbit coupling, which can shift them with such heavy atoms.", "The remaining notes are on the crystal's structure and ground state.", "Where empty 5f levels set the gap, that in r²SCAN can be far narrower than a hybrid functional's, and we haven't tested it against measurement.", "With spin–orbit coupling a gap in r²SCAN is usually too narrow, so it needn't be nearer the real one than the gap without."], "caution": "Some of these results are doubtful; see the notes after them.", "values": {"has_imaginary_modes": null, "highest_frequency_cm-1": 751, "optical_frequencies_at_gamma_cm-1": [-6, -6, -6, 101, 101, 101, 107, 107, 107, 230, 230, 230, 269, 269, 269, 314, 314, 314, 344, 344, 344, 406, 406, 568, 568, 568, 751], "frequencies_at_zone_boundary_cm-1": {"L": [67, 67, 88, 88, 88, 105, 118, 118, 140, 140, 141, 147, 189, 236, 236, 281, 292, 292, 297, 297, 314, 314, 356, 424, 495, 495, 512, 512, 695, 737], "X": [78, 79, 80, 80, 81, 81, 120, 120, 128, 136, 225, 225, 226, 226, 254, 257, 273, 273, 274, 274, 327, 327, 366, 390, 406, 566, 566, 590, 623, 729]}, "dispersion_cm-1": {"(ζ, 0, 0)": {"ζ = 0": [-6, -6, -6, 0, 0, 0, 101, 101, 101, 107, 107, 141, 230, 230, 230, 269, 269, 284, 314, 314, 344, 344, 344, 404, 406, 406, 568, 568, 676, 751], "ζ = 1/2": [55, 55, 55, 88, 91, 93, 93, 113, 113, 131, 131, 149, 238, 238, 242, 267, 271, 271, 304, 304, 334, 334, 368, 371, 406, 496, 567, 567, 662, 743], "ζ = 1": [78, 79, 80, 80, 81, 81, 120, 120, 128, 136, 225, 225, 226, 226, 254, 257, 273, 273, 274, 274, 327, 327, 366, 390, 406, 566, 566, 590, 623, 729]}, "(ζ, ζ, 0)": {"ζ = 0": [-6, -6, -6, 0, 0, 0, 101, 101, 101, 107, 107, 141, 230, 230, 230, 269, 269, 284, 314, 314, 344, 344, 344, 404, 406, 406, 568, 568, 676, 751], "ζ = 1/2": [62, 69, 84, 91, 92, 107, 118, 119, 132, 141, 142, 143, 209, 246, 253, 255, 271, 291, 304, 308, 316, 321, 369, 379, 473, 495, 512, 572, 679, 736], "ζ = 1": [78, 79, 80, 80, 81, 81, 120, 120, 128, 136, 225, 225, 226, 226, 254, 257, 273, 273, 274, 274, 327, 327, 366, 390, 406, 566, 566, 590, 623, 729]}, "(ζ, ζ, ζ)": {"ζ = 0": [-6, -6, -6, 0, 0, 0, 101, 101, 101, 107, 107, 141, 230, 230, 230, 269, 269, 284, 314, 314, 344, 344, 344, 404, 406, 406, 568, 568, 676, 751], "ζ = 1/4*": [45, 45, 81, 87, 93, 93, 96, 98, 98, 115, 115, 137, 216, 242, 242, 262, 262, 285, 304, 304, 333, 333, 351, 411, 444, 444, 552, 552, 685, 745], "ζ = 1/2": [67, 67, 88, 88, 88, 105, 118, 118, 140, 140, 141, 147, 189, 236, 236, 281, 292, 292, 297, 297, 314, 314, 356, 424, 495, 495, 512, 512, 695, 737]}}, "density_of_states": {"bin_width_cm-1": 40, "percent_of_modes": [0, 7, 19, 11, 2, 6, 11, 12, 5, 5, 2, 2, 3, 4, 3, 0, 2, 1, 3], "percent_imaginary": "<0.1"}, "mean_frequency_cm-1": null, "zero_point_energy_meV_per_atom": null, "vibrational_entropy_J_per_K_mol_atoms": null, "isochoric_heat_capacity_J_per_K_mol_atoms": null}, "structure": {"cell": {"a": 8.391}, "sites": [["Ba", "8c", 0.25, 0.25, 0.25], ["Mg", "4a", 0, 0, 0], ["U", "4b", 0.5, 0.5, 0.5], ["O", "24e", 0.2518, 0, 0]], "relaxed_in": "r²SCAN", "starting_structure": "a calculated one from the Materials Project"}, "measured": ["The measured highest Raman-active phonon that isn't an LO mode is 753 cm⁻¹, by Raman scattering (Liegeois-Duyckaerts and Tarte, Spectrochimica Acta Part A, 1974).", "A measured frequency includes anharmonicity, which a harmonic one leaves out, and a mode that the measurement doesn't see can lie higher."], "ground_state": {"method": "r²SCAN", "program": "our DFT code", "energy_above_hull_meV_per_atom": 0, "magnetic_order": "none"}, "notes_on_the_results": {"notes": ["It isn't settled whether any mode is imaginary. The lowest calculated mode is 6i cm⁻¹ at Γ. That mode's stiffness is within the calculation's noise of zero. It has 100% of its kinetic energy on O. O moves furthest.", "The optical frequencies at Γ are without the shift of the longitudinal modes, which takes none above the highest.", "The sums over the modes don't count as values, since they need every mode to be real, which is in doubt. With every imaginary mode taken as a real one of the same size, the sums over the zone give a mean frequency of 276 cm⁻¹, a zero-point energy of 51.3 meV per atom, and at 298 K an entropy of 25.9 and a heat capacity of 20.9 J/(K·mol of atoms). The lowest gap in the spectrum runs from 590 to 623 cm⁻¹."]}, "run_times": {"this_property": ["Our DFT code, r²SCAN single point (10 atoms, 256 k-points): 7 s on 4 vCPUs (AMD EPYC).", "Our DFT code, r²SCAN single point, 24 runs: from 15 s (10 atoms, 256 k-points) to 2.0 min (40 atoms, 64 k-points) on 16 vCPUs (AMD EPYC), summing to 23 min.", "Our DFT code, r²SCAN DFPT permittivity and Born charges with their ground state (10 atoms, 5×5×5 k-mesh, 6×6×6 k-mesh for the field's response in a reduced basis, 10×10×10 k-mesh for the sum of the electric susceptibility): 2.3 min on 4 vCPUs (AMD EPYC).", "phonopy, phonon spectrum and thermal properties from given force constants (10 atoms): 3 s on 4 vCPUs (AMD EPYC).", "phonopy, phonon density of states from given force constants (10 atoms): 3 s on 4 vCPUs (AMD EPYC).", "phonopy, phonon dispersion from given force constants (10 atoms): 2 s on 4 vCPUs (AMD EPYC).", "Together these used 6.2 vCPU-hours."]}}